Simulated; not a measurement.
{"material": "amorphous Zr₅₃Cu₂₀Ni₁₆Ta₁₁", "nominal_atomic_percent": {"Cu": 20.0, "Ni": 16.0, "Ta": 11.0, "Zr": 53.0}, "how_its_cells_were_made": "The learned potential PET-MAD-S 1.6 cooled 6 melts of about 100 atoms (starting temperature 1900 to 2200 K) at 15 to 17 K/ps, with its pressure corrected to DFT's, to 45% of their starting temperature, and then to 300 K in a few ps. VASP, in r²SCAN at one k-point, without spin, then relaxed each glass's atoms and volume at 0 K. So fast a quench leaves more disorder than a real glass has, and the composition may really crystallise or unmix.", "cells": 6, "density": {"method": "The volume that VASP's r²SCAN gave after the learned potential's quench.", "known_error": "Against 31 measured amorphous metals it was 3% high on average, and its root-mean-square error in a change was 9%.", "g_per_cm3": 8.22}, "resistivity": {"method": "Calculated by the Kubo–Greenwood formula, in r²SCAN without spin, by our plane-wave PAW DFT code, at 500 eV on a shifted 3×3×3 mesh. The formula's delta function is broadened to a half-width of 0.1 eV at 1/e of its height. The cells' conductivities are averaged over the axes and then over the cells. The structure is VASP's relaxed one, with no thermal motion, so the temperature enters only by the Fermi function. Spin–orbit coupling, localisation beyond the cell, and a real sample's impurities, voids and surfaces are left out.", "known_error": "It narrowly missed our bar on 93 measured amorphous metals with under 40% of Mn, Fe and Co. It was about 10% low on average, and the root-mean-square error of the logarithm was 26% (32% among films), against 53% for one constant. By a split made afterwards, the 71 that are based on transition metals give 21% against 28%, with 83% of clearly different pairs in the right order, where our bar is 85%. All ten that measure over 300 µΩ cm came out at 0.4 to 0.7 of that. Only one of the 93 held nitrogen, and none was a boride or phosphide of an early transition metal.", "numerical_tests": "In tests on other cells, a 4×4×4 mesh moved seven resistivities by −2 to +7%. In PBEsol, 200 atoms moved three glasses' by about 1%, and raised a better conductor's by 19%. Our own sum on VASP's matrix elements agreed within 3% in three cells, in r²SCAN and PBEsol.", "at_300_k_microohm_cm": 158.0, "its_standard_error_over_the_cells": 2.0, "by_cell_microohm_cm": {"1": 159.0, "2": 152.0, "3": 152.0, "4": 162.0, "5": 163.0, "6": 158.0}, "at_other_broadenings_microohm_cm": {"0.05 eV": 160.0, "0.2 eV": 157.0, "0.4 eV": 154.0}, "notes_on_the_results": {"cautions": ["Among the checked alloys that were calculated at 100 to 200 µΩ cm, one constant did as well as this method (22%), so a small difference from another such alloy may not be real."]}}, "thermal_conductivity": {"method": "The electrons' part is from the same Kubo–Greenwood sums, in r²SCAN without spin, by our plane-wave PAW DFT code. The vibrations' part is by the harmonic theory of Allen and Feldman, in r²SCAN without spin, by our plane-wave PAW DFT code. That relaxed the atoms of cells 1 and 2 again, and found the force constants by perturbation theory, at 500 eV and Γ with the levels smeared by 0.2 eV. They were interpolated to 4×4×4 wavevectors, and the theory's delta function was given a standard deviation of 0.46 to 0.47 meV. The structure is frozen at every temperature. Anharmonicity and the long free paths of sound waves are left out.", "known_error": "It failed our check on 17 totals from laboratories, with a root-mean-square error of the logarithm of 44%, against 42% for a guess from one resistivity for all. Without one paper's three Fe–Sn films, whose values are indirect, those are 27 and 39%. By a split made afterwards, the seven non-magnetic ones, all bulk glasses of Zr or Pd, give 9 and 15%, but are too few to judge by. The electrons' part has the resistivity's error. In five non-magnetic glasses the vibrations' part was 0.4 to 0.8 of what the measured total leaves after the Wiedemann–Franz law. Only room temperature was compared.", "total_at_300_k_w_per_m_k": 5.24, "electrons_part_at_300_k_w_per_m_k": 4.66, "their_lorenz_number_v2_per_k2": 2.45e-08, "vibrations_part_at_300_k_w_per_m_k": 0.57, "total_by_temperature_w_per_m_k": {"100 K": 2.02, "150 K": 2.86, "200 K": 3.66, "250 K": 4.45, "300 K": 5.24, "400 K": 6.8, "500 K": 8.37, "600 K": 9.95}}, "thermopower": {"method": "The same Kubo–Greenwood sums, in r²SCAN without spin, by our plane-wave PAW DFT code.", "known_error": "It isn't converged in the mesh or the broadening, and halving or doubling that flipped its sign in about a third of 270 alloys. In three papers' nine glasses, eight of them based on Ca or Ga, its sign was right, and its root-mean-square error was 4 µV/K, against 6 for guessing zero. It didn't follow their changes with composition.", "at_300_k_microvolt_per_k": 3.4, "its_standard_error_over_the_cells": 0.7, "at_other_broadenings_microvolt_per_k": {"0.05 eV": 5.5, "0.2 eV": 2.3}}, "density_of_states": {"method": "Our sums over the same levels, in r²SCAN without spin, by our plane-wave PAW DFT code, each broadened by exp(−x²/s²) with s = 0.15 eV, and counting both spins.", "known_error": "It wasn't checked against measurements. A measured Sommerfeld coefficient is larger than the bare one, by the electrons' coupling to vibrations and spins.", "at_the_fermi_level_per_ev_and_atom": 0.91, "bare_sommerfeld_coefficient_mj_per_k2_and_mole_of_atoms": 2.2, "by_depth_below_the_fermi_level_per_ev_and_atom": {"0.5 eV": 1.05, "1 eV": 1.05, "1.5 eV": 1.0, "2 eV": 1.31, "2.5 eV": 1.57, "3 eV": 1.57, "3.5 eV": 1.74, "4 eV": 1.78, "4.5 eV": 0.69, "5 eV": 0.26, "5.5 eV": 0.17, "6 eV": 0.11, "6.5 eV": 0.1, "7 eV": 0.06, "7.5 eV": 0.02, "8 eV": 0.0}}, "thermodynamics": {"method": "Our harmonic sums over the modes of cells 1 and 2, in r²SCAN without spin, by our plane-wave PAW DFT code, at constant volume and with no part for electrons or spins.", "known_error": "They weren't checked against measurements. They leave out anharmonicity, expansion, the glass transition and the configurational entropy.", "heat_capacity_j_per_g_k": {"100 K": 0.196, "150 K": 0.235, "200 K": 0.251, "250 K": 0.26, "300 K": 0.265, "400 K": 0.269, "500 K": 0.272, "600 K": 0.273}, "vibrational_entropy_at_300_k_j_per_k_and_mole_of_atoms": 38.0, "zero_point_energy_mev_per_atom": 26.0}, "run_times": ["r²SCAN ground state and Kubo–Greenwood sums in our DFT code, 6 runs (98 to 102 atoms): 367 to 501 s each on 16 vCPUs (AMD EPYC).", "r²SCAN relaxation, perturbation theory and Allen–Feldman sums in our DFT code, 2 runs (98 to 102 atoms): 959 to 4,037 s each on 16 vCPUs (AMD EPYC)."]}